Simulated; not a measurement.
{"film": "amorphous Sc₂O₃", "guest": "La", "charge": "+3", "method": "Plane-wave PAW DFT in our DFT code, at Γ, in fixed periodic cells with one added atom of the guest. Many starts were proposed by a learned potential, and r²SCAN found every structure here, with a cutoff of 330 eV, coarse grids and a held total spin. Energies are single points at those structures, with a free spin and the program's search for lower electronic states, in r²SCAN, r²SCAN+rVV10 and PBEsol at 570 eV, and in HSE06 and DD-PBE0 at 510 eV. (The cutoffs are smooth, and the program's warnings quote their upper ends, 10% higher.) Another method may prefer another site, spin or path than r²SCAN's. DD-PBE0 is PBE0 with 1/ε∞ of exact exchange, here 0.23. A full shell with a wide gap was tested for a magnetic state only in r²SCAN. There is no spin–orbit coupling, and no thermal or zero-point term. A cell's highest filled and lowest empty Kohn–Sham levels are given where they lie at the guest, shifted for its images, which can put them outside the gap.", "cells": "The film is modelled by 6 periodic cells, with no surface, which were chosen from 11 for a low energy and a wide gap. First the learned potential PET-MAD-S 1.6 quenched them from the melt at a median rate of about 300 K/ps, with springs to keep hot anions from pairing. r²SCAN, in an earlier build of our DFT code, then aged each by keeping whichever of over 100 local disturbances lowered it, and r²SCAN+rVV10 relaxed it to zero stress. This record uses 2 of them.", "check_against_measurements": "This film and charge haven't been checked. In the method's main check, which it missed, singly charged ions' barriers in SiO₂ and As₂Se₃ were about a quarter too low. Six looser comparisons were from 56% too low to 31% too high, and four disputed or doubtful measurements were missed by factors of 2 to 9.", "known_errors": "Cells' barriers scatter by a median 21% of their mean. A missed chain leaves a barrier too high, and a missed site too low. Searched twice as hard from another seed, 11 barriers under 2.8 eV moved by a mean of 7% (37% at worst). Higher ones are usually too high: 11 moved by a mean of 12% (39% at worst), mostly downwards. The RPA, at r²SCAN's structures, differed from 113 full shells' barriers by a mean of 4%, and VASP's r²SCAN from 14 barriers by 1%. In cells four times as large, 9 barriers at charge +1 moved by a mean of 1.4%, and 3 other saddles weren't found again. Real films have rarer and deeper traps, and other defects, than a few small cells do.", "film_alone": {"atoms_in_a_cell": {"O": 63, "Sc": 42}, "density_g_per_cm3": 3.88, "r²SCAN_permittivity_at_Γ_as_a_median_of_three_cells": {"static": 20.17, "optical": 4.29}, "gap_at_Γ_eV": {"r²SCAN": 4.35, "r²SCAN+rVV10": 4.34, "PBEsol": 3.83, "HSE06": 5.58, "DD-PBE0": 6.14}}, "definitions": "A cell's barrier is the highest top on the lowest chain of hops found that takes the guest from its lowest site to a site at least 10 Å away, and counts from the lowest site. The search, in r²SCAN, pulled the guest from the low sites in many directions, ran elastic bands between some of them, converged the saddles that mattered, and relaxed to both sides of each. The other methods were run only at the first site and r²SCAN's one or two highest tops, so they can miss their own highest. It's that atom's own barrier, with no field and no other defect. The charge is the whole cell's, and the barrier has no correction for its images. The film's strain energy is that of its atoms as they stand, with the guest taken away, over the untouched film. Its lasting change compares the last site with the first, each emptied and relaxed. Two of the film's atoms count as bonded up to 0.33 Å over their covalent radii's sum, unless both are Si, Ge, B or P and they share two or more N, O or C neighbours. A bond is listed as broken or made only if their distance also changes by over 0.5 Å, and a metal's contacts with metals, Si or Ge aren't listed.", "this_charge's_mean_energy_over_the_stablest_at_mid-gap_eV": {"r²SCAN": 0.0, "HSE06": 0.0}, "mean_barrier_eV": {"r²SCAN": 4.78, "r²SCAN+rVV10": 4.81, "PBEsol": 4.26, "HSE06": 4.71, "DD-PBE0": 4.72}, "methods_spread_percent_of_r²SCAN's": 12, "methods_agree_on_the_cells'_order": true, "rates": {"about": "log₁₀ of the rate a second of such a move, from each method's mean barrier, with an assumed prefactor of 10¹³ a second, no field, and the film and the charge unchanged. An error of 0.2 eV is 1.5 powers of ten at 400 °C.", "100 °C": {"r²SCAN": -51.6, "r²SCAN+rVV10": -52.0, "PBEsol": -44.5, "HSE06": -50.6, "DD-PBE0": -50.7, "r²SCAN's_slowest_and_fastest_cells": [-52.6, -50.4]}, "400 °C": {"r²SCAN": -22.8, "r²SCAN+rVV10": -23.0, "PBEsol": -18.9, "HSE06": -22.3, "DD-PBE0": -22.3, "r²SCAN's_slowest_and_fastest_cells": [-23.4, -22.2]}}, "by_cell": {"cell 1": {"search": "7 paths that a learned potential proposed, 202 pulls and 5 bands met 98 sites and 30 converged saddles, in 9,450 force calls, of which the last 5,064 gained little or nothing.", "barrier_eV": {"r²SCAN": 4.86, "r²SCAN+rVV10": 4.88, "PBEsol": 4.44, "HSE06": 4.85, "DD-PBE0": 4.86}, "r²SCAN": {"lowest_site": {"film's_bonds_changed": {"broken": {"Sc–O": 10}, "made": {"Sc–O": 8}}, "neighbours_Å": "O 2.35, O 2.42, O 2.42, O 2.43, O 2.44, O 2.58, O 2.74, O 3.13, O 3.27", "guest's_Bader_charge_e": 2.09, "cell's_moment_μB": 0, "film's_strain_energy_eV": 4.37, "atoms_within_3.6_Å_of_the_guest_xyz": "O 0.32 -1.05 -2.08; O 1.36 1.70 1.07; O -2.36 -0.41 -0.40; O -0.18 -1.22 2.09; O 1.88 0.98 -1.21; O 2.23 -1.28 0.29; O -0.82 2.32 -1.20; O 0.09 -3.13 0.02; Sc 1.22 2.80 -0.73; Sc 1.56 -2.52 -1.34; O -1.90 1.87 1.91; Sc -2.44 1.10 -1.90; Sc 3.19 0.56 0.62; Sc -1.83 -2.40 1.37; Sc -1.07 0.39 3.19; Sc 1.88 0.00 -2.93; Sc 1.68 -2.39 1.90"}, "highest_top": {"distance_from_the_lowest_site_Å": 3.9, "film's_bonds_changed_since_then": {"broken": {"Sc–O": 3}, "made": {"Sc–O": 4}}, "neighbours_Å": "O 2.19, O 2.25, O 2.37, O 2.38, O 2.46, O 2.59, O 2.81, Sc 2.85, Sc 2.88", "guest's_Bader_charge_e": 1.98, "cell's_moment_μB": 0, "film's_strain_energy_eV": 6.09, "atoms_within_3.6_Å_of_the_guest_xyz": "O -1.79 -0.92 -0.87; O 1.64 1.45 0.48; O 1.75 -0.95 -1.29; O -0.39 1.70 -1.62; O 1.02 -1.69 1.48; O -1.43 1.83 1.16; O -1.59 -1.01 2.08; Sc -0.78 -2.73 0.26; Sc 2.76 -0.63 0.57; Sc 0.00 2.91 0.07; Sc -2.93 0.06 1.01; Sc -1.98 0.76 -2.61; Sc 0.06 -1.22 3.28; Sc 1.38 -0.26 -3.28"}, "hops": [{"top_eV": 4.86, "neighbours_at_the_top_Å": "O 2.19, O 2.25, O 2.37, O 2.38, O 2.46, O 2.59, O 2.81, Sc 2.85, Sc 2.88", "next_site_eV": 2.87, "neighbours_there_Å": "O 2.23, O 2.34, O 2.39, O 2.44, O 2.59, O 2.73, O 2.79, Sc 2.94", "guest_moves_Å": 4.2, "film's_largest_move_Å": 1.8, "lesser_sites_passed": 3}, {"top_eV": 3.73, "neighbours_at_the_top_Å": "O 2.23, O 2.29, O 2.29, O 2.35, O 2.41, O 2.81, O 2.92, O 3.05", "next_site_eV": 3.48, "neighbours_there_Å": "O 2.17, O 2.33, O 2.34, O 2.35, O 2.49, O 2.72, O 2.73, Sc 2.86", "guest_moves_Å": 2.1, "film's_largest_move_Å": 1.1, "lesser_sites_passed": 2}, {"top_eV": 4.35, "neighbours_at_the_top_Å": "O 2.14, O 2.20, O 2.52, O 2.57, O 2.63, O 2.75, Sc 2.77, O 3.10, Sc 3.21", "next_site_eV": 1.64, "neighbours_there_Å": "O 2.23, O 2.29, O 2.36, O 2.46, O 2.48, O 2.80, O 3.15", "guest_moves_Å": 4.4, "film's_largest_move_Å": 1.7, "lesser_sites_passed": 1}, {"top_eV": 3.16, "neighbours_at_the_top_Å": "O 2.21, O 2.21, O 2.25, O 2.45, O 3.14, O 3.23, O 3.25", "next_site_eV": 0.95, "neighbours_there_Å": "O 2.25, O 2.38, O 2.42, O 2.46, O 2.53, O 2.53, O 2.56, O 3.02", "guest_moves_Å": 3.1, "film's_largest_move_Å": 1.5}], "film's_bonds_changed_at_the_end": {"broken": {"Sc–O": 9}, "made": {"Sc–O": 10}}, "lasting_change_in_the_film_eV": -0.67}}, "cell 2": {"search": "10 paths that a learned potential proposed, 239 pulls and 17 bands met 193 sites and 52 converged saddles, in 18,591 force calls, of which the last 1,209 gained little or nothing.", "barrier_eV": {"r²SCAN": 4.7, "r²SCAN+rVV10": 4.73, "PBEsol": 4.09, "HSE06": 4.56, "DD-PBE0": 4.59}, "r²SCAN": {"lowest_site": {"film's_bonds_changed": {"broken": {"Sc–O": 30}, "made": {"Sc–O": 32}}, "neighbours_Å": "O 2.34, O 2.35, O 2.49, O 2.49, O 2.54, O 2.70, O 2.92, O 3.02", "guest's_Bader_charge_e": 2.2, "cell's_moment_μB": 0, "film's_strain_energy_eV": 6.11, "atoms_within_3.6_Å_of_the_guest_xyz": "O 2.26 -0.38 0.47; O -1.17 1.35 1.53; O 0.41 0.84 -2.30; O 1.17 2.14 0.52; O -1.53 -1.38 1.49; O -1.40 -1.69 -1.57; O -2.38 1.06 -1.34; O 1.52 -1.98 -1.69; Sc -2.16 0.14 2.66; Sc 3.15 1.44 0.64; Sc -2.48 -2.52 -0.10; Sc 0.93 -0.87 -3.36"}, "highest_top": {"distance_from_the_lowest_site_Å": 2.9, "film's_bonds_changed_since_then": {"broken": {"Sc–O": 25}, "made": {"Sc–O": 25}}, "neighbours_Å": "O 2.16, O 2.32, O 2.32, O 2.44, O 2.53, O 2.54, O 2.81", "guest's_Bader_charge_e": 2.07, "cell's_moment_μB": 0, "film's_strain_energy_eV": 7.73, "atoms_within_3.6_Å_of_the_guest_xyz": "O -0.94 1.32 -1.42; O -1.27 0.86 1.74; O 1.60 -0.11 1.68; O 1.19 -1.80 -1.15; O -2.03 -1.21 -0.90; O 2.03 1.03 -1.13; O 0.58 2.68 0.61; Sc 0.73 2.50 -1.58; Sc -2.83 -0.57 1.05; Sc 2.52 1.56 0.91; Sc -1.69 -0.09 -2.61; Sc 0.48 0.82 3.15; Sc 2.68 -0.82 -2.03; O -2.07 -2.18 1.87"}, "hops": [{"top_eV": 4.41, "top_is": "the highest point of a pull or a band, as no saddle converged", "neighbours_at_the_top_Å": "O 2.20, O 2.22, O 2.30, O 2.60, O 2.61, O 2.68, O 3.21", "next_site_eV": 0.1, "neighbours_there_Å": "O 2.28, O 2.40, O 2.45, O 2.49, O 2.50, O 2.69, O 2.71", "guest_moves_Å": 0.7, "film's_largest_move_Å": 1.7, "lesser_sites_passed": 2}, {"top_eV": 4.7, "top_is": "the highest point of a pull or a band, as no saddle converged", "neighbours_at_the_top_Å": "O 2.16, O 2.32, O 2.32, O 2.44, O 2.53, O 2.54, O 2.81", "next_site_eV": 2.1, "neighbours_there_Å": "O 2.20, O 2.31, O 2.38, O 2.45, O 2.66, O 2.76, O 2.77", "guest_moves_Å": 1.2, "film's_largest_move_Å": 1.2}, {"top_eV": 4.47, "top_is": "the highest point of a pull or a band, as no saddle converged", "neighbours_at_the_top_Å": "O 2.15, O 2.21, O 2.40, O 2.47, O 2.55, O 2.62, Sc 2.85, O 2.98", "next_site_eV": 0.6, "neighbours_there_Å": "O 2.38, O 2.38, O 2.39, O 2.40, O 2.53, O 2.74, O 2.75", "guest_moves_Å": 1.5, "film's_largest_move_Å": 1.5, "lesser_sites_passed": 2}, {"top_eV": 4.54, "neighbours_at_the_top_Å": "O 2.15, O 2.26, O 2.34, O 2.40, O 2.43, O 2.43", "next_site_eV": 1.59, "neighbours_there_Å": "O 2.22, O 2.31, O 2.32, O 2.37, O 2.38, O 2.75, O 3.27", "guest_moves_Å": 7.2, "film's_largest_move_Å": 2.8, "lesser_sites_passed": 8}, {"top_eV": 3.97, "neighbours_at_the_top_Å": "O 2.23, O 2.29, O 2.44, O 2.47, O 2.49, O 2.57, O 2.82, Sc 2.83", "next_site_eV": 1.44, "neighbours_there_Å": "O 2.22, O 2.24, O 2.38, O 2.42, O 2.44, O 2.63, O 3.11, O 3.25", "guest_moves_Å": 3.8, "film's_largest_move_Å": 3.7, "lesser_sites_passed": 9}, {"top_eV": 4.42, "neighbours_at_the_top_Å": "O 2.15, O 2.23, O 2.39, O 2.56, O 2.57, O 2.59, O 3.12", "next_site_eV": 2.04, "neighbours_there_Å": "O 2.23, O 2.30, O 2.39, O 2.44, O 2.63, O 2.78, O 2.90, O 2.91, O 3.23", "guest_moves_Å": 4.6, "film's_largest_move_Å": 1.9}], "film's_bonds_changed_at_the_end": {"broken": {"Sc–O": 36}, "made": {"Sc–O": 35}}, "lasting_change_in_the_film_eV": -0.09}}}, "doubts": ["Some of these results are doubtful; see the notes after them."], "notes_on_the_results": {"doubts": ["The highest top in cell 2 is the highest point of a pull or a band, as no saddle converged, so it's rough, and more often too high than too low.", "The search in cell 2 was still finding lower chains or sites near its end."]}, "run_times": ["further relaxations at one charge, in r²SCAN at the searches' cutoff, in our DFT code, 2 runs (106 atoms): 60 to 63 s each on one H100.", "a stretch of the search for hops, in r²SCAN at the searches' cutoff, in our DFT code, 5 runs (106 atoms): 344 to 681 s each on one H100.", "searches for saddles and their ends with a learned potential, and not DFT, 4 runs (106 atoms): 715 to 799 s each on one shared H100.", "saddles from proposed paths, in r²SCAN at the searches' cutoff, in our DFT code, 2 runs (106 atoms): 125 to 279 s each on one H100.", "single points in r²SCAN, with the search for lower states, in our DFT code, 8 runs (105 to 106 atoms): 175 to 766 s each on 8 vCPUs (AMD EPYC 9755).", "single points in r²SCAN, then r²SCAN+rVV10, then PBEsol, with the search for lower states, in our DFT code, 5 runs (106 atoms): 152 to 194 s each on 8 vCPUs (AMD EPYC 9755).", "single points in HSE06, then DD-PBE0, with the search for lower states, in our DFT code, 5 runs (106 atoms): 15 to 24 s each on one H100.", "relaxations of the film with the guest taken out, in r²SCAN at the searches' cutoff, in our DFT code, 2 runs (105 atoms): 261 to 750 s each on 4 vCPUs (AMD EPYC 9755).", "bands that could complete a lower chain, in r²SCAN at the searches' cutoff, in our DFT code (106 atoms): 48 s on one H100."]}